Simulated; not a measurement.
{"formula": "SrTaF7", "space_group": "P2_1/m", "property": "quasiparticle band gap", "method": {"name": "G₀W₀ from r²SCAN, without phonons or spin–orbit coupling, but for the values that name the coupling", "program": "dft", "known_error": "We have no test on such halides, and in our tests on 47 oxides of early transition metals G₀W₀ from r²SCAN was 0.3 eV wider than the measured band gaps on average, and 1.2 above the edges of absorption."}, "notes": ["For the gap with spin–orbit coupling, each band edge is moved as the coupling moves it in r²SCAN.", "Excitons absorb light below this gap: in our calculations on halides by 0.1 eV in a network with a narrow gap, as in PbI₂, and by 0.5 to 2.3 eV where the gap is wide or the complexes are separate, as in NaCl, LiF and Cs₂TiBr₆.", "The DFT code gives the quasiparticle levels, and our own scripts extrapolate them in plane waves and k-points and interpolate them onto a denser mesh of k-points.", "Coordinates of k are in the reciprocal axes of the conventional cell."], "structure": {"cell": {"a": 4.875, "b": 7.218, "c": 6.718, "beta": 94.29}, "sites": [["Sr", "2e", 0.031, 0.25, 0.3169], ["Ta", "2e", 0.4644, 0.25, 0.7817], ["F", "2e", 0.1671, 0.25, 0.9542], ["F", "2e", 0.5837, 0.25, 0.5053], ["F", "2e", 0.649, 0.25, 0.0514], ["F", "4f", 0.1923, 0.0758, 0.6412], ["F", "4f", 0.3239, 0.5264, 0.2155]], "relaxed_in": "r²SCAN", "starting_structure": "a calculated one from the Materials Project"}, "values": {"band_gap_eV": 10.09, "gap_type": "indirect, but nearly direct", "valence_top_at": "Γ", "conduction_bottom_at": "zone-boundary point k = (0, 0, 0.5)", "least_direct_gap_eV": 10.18, "least_direct_gap_at": "zone-boundary point k = (0, 0, 0.5)", "numerical_error_eV": 0.11, "quasiparticle_weight_at_valence_top": 0.79, "quasiparticle_weight_at_conduction_bottom": 0.84, "gap_between_the_same_states_in_r²SCAN_eV": 6.31, "gap_between_the_same_states_with_bare_exchange_eV": 19.5, "band_gap_with_spin_orbit_eV": 10.05, "least_direct_gap_with_spin_orbit_eV": 10.15}, "ground_state": {"method": "r²SCAN", "program": "dft", "energy_above_hull_meV_per_atom": 0, "band_gap_eV": 6.31, "band_gap_with_spin_orbit_eV": 6.27, "magnetic_order": "none"}, "notes_on_the_results": {"notes": ["On 32 k-points, with the screening and the empty bands cut off at 100 eV, G₀W₀'s gap is an unconverged 9.76 eV. Extrapolating the mesh, from 16 and 32 points, changes that by 0.00 eV. Extrapolating the basis, by runs with harder PAW files and cutoffs of up to 260 eV on a coarser mesh, and by a remainder that is fitted to higher cutoffs in small cells, changes it by +0.33 eV. The numerical error is about ±0.11 eV, mostly from the basis.", "Leaving out phonons usually makes so wide a gap wider than the real one, but G₀W₀ itself can fall short here, and the two errors then partly cancel: against measured gaps with the phonons' narrowing removed, G₀W₀ from r²SCAN was 0.3 eV too narrow in MgO and 0.9 in LiF."]}, "run_times": {"this_property": ["G₀W₀@r²SCAN quasiparticle energies with their ground state, 4 runs (18 atoms): from 11 s (2 k-points, 607 bands, 100 eV screening cutoff) to 54 s (16 k-points, 607 bands, 100 eV screening cutoff) on 4 vCPUs (AMD EPYC), summing to 2.1 min.", "G₀W₀@r²SCAN quasiparticle energies with their ground state, 2 runs (18 atoms): 40 s (32 k-points, 607 bands, 100 eV screening cutoff) and 40 s (2 k-points, 2,330 bands, 260 eV screening cutoff) on 16 vCPUs (AMD EPYC).", "r²SCAN single point with band energies (18 atoms, 40 k-points, bands at 8 k-points): 10 s on 4 vCPUs (AMD EPYC).", "r²SCAN+SOC single point with band energies (18 atoms, 40 k-points, with a search for the band edges over many further k-points): 22 s on 16 vCPUs (Intel Xeon).", "Together these used 36 vCPU-minutes."]}}